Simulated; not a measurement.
{"formula": "GeO2", "space_group": "P4_2/mnm", "property": "a dopant's or impurity's charge states, levels and formation energy", "of": {"defect": "Ni on Ge's site"}, "series": ["Guests on Ge's site in GeO2 (P4_2/mnm)", "Ni on Ge's site in different crystals"], "results": {"r²SCAN": {"method": {"name": "r²SCAN supercell at one k-point, searched from several starting structures in PBEsol, corrected for its size, and set against HSE06's band edges, with the energies of the states that are stable or nearly so from a larger supercell of 234 atoms", "program": "VASP 6.6.1 for the supercells and the alignment of the band edges, and our DFT code for the host's permittivities, gap in HSE06 and competing phases, with our own scripts for the search, the relaxations and the size correction", "known_error": "As it's run here, against 45 measured levels of 3d metals on a site (19 in Si or Ge), this method was 0.21 eV off on average, or 17% of the gap (101% at worst), and mostly too high, where guessing mid-gap is 24% off. Any that it didn't find in the gap (8) count as at its edge. That missed our pass mark, since it often mistook the change from one guest to another. As it's run here, 30 levels of 3d metals were 0.19 eV from measured ones on average, or 22% of their mean depth, and mostly too high. Any that it didn't find in the gap (1) count as at its edge. The tests of the method as it's run here weren't blind: the calculation, and our rules for which values count, were refined after results on those cases had been seen, though nothing was fitted to them. With earlier builds and no larger supercell, a blind test passed our mark on 28 levels of Ti to Cu, nearly all in tetrahedral semiconductors, whose depths were 0.18 eV from measured ones on average (21% of the mean depth), though both in gaps of over 3.5 eV were 0.8 eV too high. Formation energies were checked only for 8 interstitial 3d metals in Si, and were 0.43 eV (16%) from measured ones on average, and mostly too low.", "formation_energies": "They are VASP's, all lowered by 0.12 eV, which is our DFT code's difference from it on single points at a charge of 0, each with its own elements. That is because VASP's PAW files here are lighter. At a charge of −2 the shifted energy still lies about 0.12 eV above our DFT code's."}, "values": {"host_band_gap_in_HSE06_eV": 3.76, "stable_charges": [0, -1, -2], "transition_levels": [{"charges": "0/-1", "above_valence_band_eV": 1.9, "below_conduction_band_eV": 1.86}, {"charges": "-1/-2", "above_valence_band_eV": 2.78, "below_conduction_band_eV": 0.97}], "formation_energy_with_fermi_level_at_valence_band_top_eV": {"0": 1.47, "-1": 3.37, "-2": 6.16}, "formation_energy_with_fermi_level_in_mid_gap_eV": 1.47, "growth_for_these_energies": {"favours_the_defect": "most", "chemical_potentials_from_elements_at_0_K_eV": {"Ni": -1.5, "Ge": -3.25}, "in_equilibrium_with": ["O₂ gas at 1000 K and 1 bar", "solid Ni₂GeO₄ from the Materials Project"]}, "unpaired_electrons": {"0": 0, "-1": 1, "-2": 2}, "capture_of_a_carrier": {"charge_before": -1, "captures": "hole", "zero_phonon_line_eV": 1.9, "relaxation_energy_eV": 0.72, "mean_phonon_energy_meV": 82, "huang_rhys_factor": 8.7, "classical_barrier_to_nonradiative_capture_eV": 0.48, "emission_peak_if_radiative_eV": 1.18, "emission_width_at_300_K_eV": 0.6}, "further_charges_may_be_stable": true}, "bader_charges": {"method": "Bader's partition of r²SCAN's density in our DFT code, on VASP's structures and spins, in units of e. They are usually much smaller than formal charges.", "by_the_cell's_charge": {"0": {"guest": 1.64, "atom_that_it_replaces": 2.61, "nearest_neighbours": [{"element": "O", "count": 6, "mean_charge": -1.16, "in_the_perfect_crystal": -1.3}]}, "−1": {"guest": 1.55, "atom_that_it_replaces": 2.61, "nearest_neighbours": [{"element": "O", "count": 6, "mean_charge": -1.23, "in_the_perfect_crystal": -1.3}]}, "−2": {"guest": 1.36, "atom_that_it_replaces": 2.61, "nearest_neighbours": [{"element": "O", "count": 6, "mean_charge": -1.3, "in_the_perfect_crystal": -1.3}]}}}, "second_code": {"method": "Our DFT code repeated the stable states in r²SCAN as single points on VASP's structures and spins, with its own PAW files and its own energies of the elements. It then searched each for a lower electronic state, with the spin free and the atoms held. The structures, the band edges, any change in a larger supercell and any hydrogen-like estimate are taken from the first calculation, so those aren't checked.", "levels_above_valence_band": {"(0/−1)": {"VASP_eV": 1.9, "dft_eV": 1.86, "difference_as_percent_of_the_gap": -1.1}, "(−1/−2)": {"VASP_eV": 2.78, "dft_eV": 2.71, "difference_as_percent_of_the_gap": -2.0}}, "formation_energy_from_the_elements_in_mid_gap": {"VASP_eV": 3.35, "dft_eV": 3.23, "difference_as_percent": -3.6}, "search_by_charge": {"0": "It found no state more than 0.05 eV lower.", "−1": "It found no state more than 0.05 eV lower.", "−2": "It found no state more than 0.05 eV lower."}}, "g0w0": {"method": "Our DFT code ran G₀W₀ from r²SCAN, without spin–orbit coupling, on the host's own cell, with a k-mesh of 5×3×3, and on the defect's closed shells, with the supercell's 96 sites and one k-point. A closed shell's quasiparticle gives the level with the atoms held, and our own code corrects that for the cell's size, taking its charge as a point. VASP's energy of the relaxation that follows is added where an electron leaves, and subtracted where one arrives. A level that takes several electrons at once is the mean of its steps. These levels weren't converged in the cell's size or checked against measurements, and a d or f level can depend strongly on the functional from which G₀W₀ starts.", "host's_gap_eV": 4.47, "levels": {"(0/−1)": {"r²SCAN's_level_as_percent_of_HSE06's_gap": 51, "G₀W₀'s_level_above_its_valence_band_eV": 2.07, "as_percent_of_its_gap": 46, "steps": [{"from_charge": 0, "to_charge": -1, "G₀W₀'s_level_with_the_atoms_held_eV": 2.88, "r²SCAN's_relaxation_energy_eV": 0.81}]}}}}, "HSE06": {"method": {"name": "HSE06 supercell at one k-point, with the atoms relaxed from where r²SCAN left them after a search in PBEsol, and also from where the other hybrid did, and corrected for its size, with r²SCAN's changes of energy in a larger supercell of 234 atoms", "program": "Our DFT code, after the semilocal runs in VASP 6.6.1, with our own scripts for the search, the relaxations and the size correction", "known_error": "As it's run here, against 45 measured levels of 3d metals on a site (19 in Si or Ge), this method was 0.18 eV off on average, or 16% of the gap (101% at worst), where guessing mid-gap is 24% off. Any that it didn't find in the gap (7) count as at its edge. That missed our pass mark, since it often mistook the change from one guest to another. As it's run here, 30 levels of 3d metals were 0.18 eV from measured ones on average, or 21% of their mean depth. Any that it didn't find in the gap (5) count as at its edge. The tests of the method as it's run here weren't blind: the calculation, and our rules for which values count, were refined after results on those cases had been seen, though nothing was fitted to them."}, "values": {"host_band_gap_eV": 3.78, "stable_charges": [0, -1, -2], "transition_levels": [{"charges": "0/-1", "above_valence_band_eV": 1.19, "below_conduction_band_eV": 2.59}, {"charges": "-1/-2", "above_valence_band_eV": 2.19, "below_conduction_band_eV": 1.59}], "capture_of_a_carrier": {"charge_before": -2, "captures": "hole", "zero_phonon_line_eV": 2.19, "relaxation_energy_eV": 1.06, "mean_phonon_energy_meV": 77, "huang_rhys_factor": 13.9, "classical_barrier_to_nonradiative_capture_eV": 0.3, "emission_peak_if_radiative_eV": 1.13, "emission_width_at_300_K_eV": 0.71}}}, "DD-RSH-CAM": {"method": {"name": "DD-RSH-CAM supercell at one k-point, with the atoms relaxed from where r²SCAN left them after a search in PBEsol, and also from where the other hybrid did, and corrected for its size, with r²SCAN's changes of energy in a larger supercell of 234 atoms", "program": "Our DFT code, after the semilocal runs in VASP 6.6.1, with our own scripts for the search, the relaxations and the size correction", "known_error": "As it's run here, against 42 measured levels of 3d metals on a site (19 in Si or Ge), this method was 0.23 eV off on average, or 19% of the gap (89% at worst), where guessing mid-gap is 24% off. Any that it didn't find in the gap (7) count as at its edge. That missed our pass mark, since it often mistook the change from one guest to another. It gave no value for 3 more. As it's run here, 27 levels of 3d metals were 0.44 eV from measured ones on average, or 51% of their mean depth. We count that as a miss. Any that it didn't find in the gap (7) count as at its edge. It gave no value for 3 more, which may be the harder ones. The tests of the method as it's run here weren't blind: the calculation, and our rules for which values count, were refined after results on those cases had been seen, though nothing was fitted to them."}, "values": {"host_band_gap_eV": 5.19, "stable_charges": [2, 1, -1, -2], "transition_levels": [{"charges": "+2/+1", "above_valence_band_eV": 0.65, "below_conduction_band_eV": 4.55}, {"charges": "+1/-1", "above_valence_band_eV": 1.02, "below_conduction_band_eV": 4.17}, {"charges": "-1/-2", "above_valence_band_eV": 2.83, "below_conduction_band_eV": 2.37}], "capture_of_a_carrier": {"charge_before": -2, "captures": "hole", "zero_phonon_line_eV": 2.83, "relaxation_energy_eV": 0.9, "mean_phonon_energy_meV": 90, "huang_rhys_factor": 10.0, "classical_barrier_to_nonradiative_capture_eV": 1.04, "emission_peak_if_radiative_eV": 1.93, "emission_width_at_300_K_eV": 0.69}, "further_charges_may_be_stable": true}}}, "agreement": "The functionals r²SCAN, HSE06 and DD-RSH-CAM agree that this defect can turn negative (an acceptor level), but not on whether it can also turn positive (a donor level): in r²SCAN and HSE06 it is stable at a charge of 0, −1 and −2; in DD-RSH-CAM at +2, +1, −1 and −2. A level counts here however deep it is, and needn't dope the crystal. Further charges may be stable in r²SCAN and DD-RSH-CAM. Of the levels that can be compared, (0/−1) differs most: r²SCAN and HSE06 put it 51% and 31% of the way up their gaps, and differ by 20% of the gap. These results aren't independent: the hybrids start from r²SCAN's structures and spins, or from each other's, and try no other charge, and r²SCAN takes HSE06's band edges. At a charge of +1 their spins differ, with a net moment of 3 μB in r²SCAN, 1 μB in HSE06 and 5 μB in DD-RSH-CAM. At a charge of −1 their spins differ, with a net moment of 1 μB in r²SCAN, 1 μB in HSE06 and 3 μB in DD-RSH-CAM.", "formation_energy_from_the_elements_in_mid_gap": {"about": "The guest comes from its element at 0 K, and any atom that it replaces returns to its own, so no compound limits their chemical potentials. The Fermi level is in the middle of HSE06's gap, and each method has its own lowest charge there. The elements have r²SCAN's structures and magnetic orders in each method, but for weak moments and moves worth under 0.05 eV, and any change that r²SCAN found in a larger supercell is added in each. Unless it's noted otherwise, the r²SCAN and rev-vdW-DF2 values are VASP's, shifted by our DFT code's difference from it on single points in r²SCAN. The HSE06 value comes from the same code and supercells as its levels, with no dispersion forces. The rev-vdW-DF2 value comes from single points in VASP on r²SCAN's structures and spins, at each charge within 0.5 eV of the lowest in r²SCAN. HSE06's and rev-vdW-DF2's formation energies haven't been checked against measurements. The charge in mid-gap is 0 in r²SCAN, −1 in HSE06, 0 in rev-vdW-DF2. HSE06's value rests on elemental Ni, and a hybrid is poorly suited to a magnetic metal.", "r²SCAN": {"program": "VASP, shifted towards our DFT code", "charge": 0, "energy_eV": 3.23}, "HSE06": {"program": "our DFT code", "charge": -1, "energy_eV": 2.9, "by_charge_with_fermi_level_at_valence_band_top_eV": {"0": 3.6, "−1": 4.79, "−2": 6.98}}, "rev-vdW-DF2": {"program": "VASP, shifted towards our DFT code", "charge": 0, "energy_eV": 3.11}, "agreement": {"on_the_sign": "they agree", "spread_eV": 0.33, "spread_as_percent_of_the_mean_size": 11}}, "explaining_quantities": {"about": "These are for the first supercell, and the charges that came out stable, except those whose energy is only an estimate. Each functional relaxes from the last one's structure, and stops once it's predicted to gain under 8 meV more (16 in r²SCAN, after its first step), so distances may be a few hundredths of an Å off its own minimum, or still the last one's. One k-point can split bonds that should be equal, by as much as 6% for a soft centre in a narrow gap, and so a splitting of that size doesn't show a real distortion. A guest's move off its site may be false too. Orbitals are Kohn–Sham ones at the supercell's one k-point, which misses the band edges, and count from that functional's own valence-band top with no correction for the cell's charge, so they aren't transition levels. The nearest atoms needn't all be bonded.", "host_band_edges_on_r²SCAN's_structure_with_the_mean_potentials_aligned": {"r²SCAN": {"valence_band_top_eV": 0.0, "conduction_band_bottom_eV": 2.48}, "HSE06": {"valence_band_top_eV": -0.94, "conduction_band_bottom_eV": 2.82}}, "host_static_permittivity_in_r²SCAN_principal_values": [10.5, 14.3, 14.3], "r²SCAN": {"moments_and_shares": "within VASP's atomic spheres", "nearest_atoms_of_the_replaced_atom_Å": {"O": [1.88, 1.88, 1.88, 1.88, 1.9, 1.9]}, "by_charge": {"0": {"nearest_atoms_Å": {"O": [1.87, 1.87, 1.87, 1.87, 1.88, 1.88]}, "guest_off_its_site_Å": 0.0, "largest_move_of_a_host_atom_Å": 0.03, "the_cell's_moment_μB": 0, "highest_filled_orbital": {"eV": -0.15, "percent_on_the_guest": 0}, "lowest_empty_orbital": {"eV": 1.1, "percent_on_the_guest": 55}}, "-1": {"nearest_atoms_Å": {"O": [1.88, 1.88, 1.89, 1.89, 1.98, 1.97]}, "guest_off_its_site_Å": 0.0, "largest_move_of_a_host_atom_Å": 0.07, "the_cell's_moment_μB": 1, "moment_on_the_guest_μB": 0.87, "highest_filled_orbital": {"eV": 0.77, "percent_on_the_guest": 51}, "lowest_empty_orbital": {"eV": 1.46, "percent_on_the_guest": 56}}, "-2": {"nearest_atoms_Å": {"O": [1.97, 1.97, 1.98, 1.98, 1.98, 1.98]}, "guest_off_its_site_Å": 0.0, "largest_move_of_a_host_atom_Å": 0.1, "the_cell's_moment_μB": 2, "moment_on_the_guest_μB": 1.66, "highest_filled_orbital": {"eV": 1.68, "percent_on_the_guest": 86}, "lowest_empty_orbital": {"eV": 3.65, "percent_on_the_guest": 1}}}}, "HSE06": {"moments_and_shares": "Hirshfeld's and Voronoi's, in our DFT code", "nearest_atoms_of_the_replaced_atom_Å": {"O": [1.88, 1.88, 1.88, 1.88, 1.91, 1.91]}, "by_charge": {"0": {"nearest_atoms_Å": {"O": [1.86, 1.86, 1.86, 1.86, 1.88, 1.88]}, "guest_off_its_site_Å": 0.0, "largest_move_of_a_host_atom_Å": 0.03, "the_cell's_moment_μB": 0, "highest_filled_orbital": {"eV": -0.17, "percent_on_the_guest": 0}, "lowest_empty_orbital": {"eV": 2.48, "percent_on_the_guest": 52}}, "-1": {"nearest_atoms_Å": {"O": [1.88, 1.88, 1.88, 1.88, 1.99, 1.99]}, "guest_off_its_site_Å": 0.0, "largest_move_of_a_host_atom_Å": 0.08, "the_cell's_moment_μB": 1, "moment_on_the_guest_μB": 0.88, "highest_filled_orbital": {"eV": 0.16, "percent_on_the_guest": 29}, "lowest_empty_orbital": {"eV": 2.94, "percent_on_the_guest": 54}}, "-2": {"nearest_atoms_Å": {"O": [1.99, 1.99, 1.99, 1.99, 2.0, 2.0]}, "guest_off_its_site_Å": 0.0, "largest_move_of_a_host_atom_Å": 0.12, "the_cell's_moment_μB": 2, "moment_on_the_guest_μB": 1.71, "highest_filled_orbital": {"eV": 0.94, "percent_on_the_guest": 38}, "lowest_empty_orbital": {"eV": 4.99, "percent_on_the_guest": 0}}}}, "DD-RSH-CAM": {"moments_and_shares": "Hirshfeld's and Voronoi's, in our DFT code", "nearest_atoms_of_the_replaced_atom_Å": {"O": [1.87, 1.87, 1.87, 1.87, 1.92, 1.92]}, "by_charge": {"+2": {"nearest_atoms_Å": {"O": [1.84, 1.89, 1.95, 1.98, 2.05, 2.07]}, "guest_off_its_site_Å": 0.31, "largest_move_of_a_host_atom_Å": 1.15, "the_cell's_moment_μB": 0, "moment_on_the_guest_μB": -1.69, "highest_filled_orbital": {"eV": -0.18, "percent_on_the_guest": 1}, "lowest_empty_orbital": {"eV": 3.71, "percent_on_the_guest": 7}}, "+1": {"nearest_atoms_Å": {"O": [1.92, 1.92, 1.92, 1.92, 1.95, 1.95]}, "guest_off_its_site_Å": 0.0, "largest_move_of_a_host_atom_Å": 0.13, "the_cell's_moment_μB": 5, "moment_on_the_guest_μB": 2.42, "highest_filled_orbital": {"eV": -0.24, "percent_on_the_guest": 0}, "lowest_empty_orbital": {"eV": 2.74, "percent_on_the_guest": 12}}, "-1": {"nearest_atoms_Å": {"O": [1.94, 1.94, 1.94, 1.94, 1.96, 1.96]}, "guest_off_its_site_Å": 0.0, "largest_move_of_a_host_atom_Å": 0.07, "the_cell's_moment_μB": 3, "moment_on_the_guest_μB": 2.45, "highest_filled_orbital": {"eV": -0.11, "percent_on_the_guest": 0}, "lowest_empty_orbital": {"eV": 5.43, "percent_on_the_guest": 86}}, "-2": {"nearest_atoms_Å": {"O": [2.0, 2.0, 2.0, 2.0, 2.02, 2.02]}, "guest_off_its_site_Å": 0.0, "largest_move_of_a_host_atom_Å": 0.13, "the_cell's_moment_μB": 2, "moment_on_the_guest_μB": 1.8, "highest_filled_orbital": {"eV": 0.35, "percent_on_the_guest": 18}, "lowest_empty_orbital": {"eV": 6.53, "percent_on_the_guest": 0}}}}}, "structure": {"host": {"relaxed_in": "r²SCAN", "relaxed_by": "our DFT code", "cell": {"a": 4.412, "c": 2.87}, "sites": [["Ge", "2a", 0, 0, 0], ["O", "4f", 0.3061, 0.3061, 0]], "starting_structure": "a measured one from the Crystallography Open Database"}, "defect_in_r²SCAN": {"supercell_vectors_Å": [[0.0, 8.823, -5.74], [8.823, 0.0, -5.74], [-8.823, 0.0, -5.74]], "the_16_nearest_atoms_from_the_guest_by_charge_Å": {"0": [["O", 0.85, -0.85, -1.42], ["O", -0.85, 0.85, -1.43], ["O", -0.85, 0.85, 1.42], ["O", 0.85, -0.85, 1.42], ["O", 1.33, 1.33, 0.0], ["O", -1.33, -1.33, 0.0], ["Ge", 0.0, 0.0, 2.86], ["Ge", 0.0, 0.0, -2.86], ["O", -3.07, 1.35, 0.0], ["O", 1.35, -3.07, 0.0], ["O", 3.07, -1.35, 0.0], ["O", -1.35, 3.07, 0.0], ["Ge", 2.19, 2.19, 1.44], ["Ge", 2.19, 2.19, -1.44], ["Ge", -2.19, -2.19, 1.44], ["Ge", -2.19, -2.19, -1.44]], "-1": [["O", 0.86, -0.86, 1.44], ["O", -0.86, 0.86, -1.44], ["O", -0.86, 0.86, 1.44], ["O", 0.86, -0.86, -1.44], ["O", 1.4, 1.4, 0.0], ["O", -1.4, -1.4, 0.0], ["Ge", 0.0, 0.0, 2.84], ["Ge", 0.0, 0.0, -2.84], ["O", -3.07, 1.35, 0.0], ["O", 3.07, -1.35, 0.0], ["O", -1.35, 3.07, 0.0], ["O", 1.35, -3.07, 0.0], ["Ge", -2.19, 2.19, -1.43], ["Ge", 2.19, -2.19, 1.43], ["Ge", -2.19, 2.19, 1.43], ["Ge", 2.19, -2.19, -1.43]], "-2": [["O", 1.4, 1.4, 0.0], ["O", -1.4, -1.4, 0.0], ["O", 0.89, -0.89, 1.52], ["O", 0.89, -0.89, -1.52], ["O", -0.89, 0.89, -1.52], ["O", -0.89, 0.89, 1.52], ["Ge", 0.0, 0.0, -2.84], ["Ge", 0.0, 0.0, 2.84], ["O", -3.08, 1.36, 0.0], ["O", 1.36, -3.08, 0.0], ["O", 3.08, -1.36, 0.0], ["O", -1.36, 3.08, 0.0], ["Ge", -2.18, 2.18, -1.44], ["Ge", 2.18, -2.18, 1.44], ["Ge", -2.18, 2.18, 1.44], ["Ge", 2.18, -2.18, -1.44]]}}}, "notes": {"on all the methods": ["Charges from +2 to −4 were calculated, in a supercell of 96 atoms whose images lie 10.5 Å apart. There, at one mean-value k-point, away from Γ, VASP relaxed 55 defect structures with PBEsol, and then, with r²SCAN, the best at each charge that the defect held. A relaxation stops, often at its first step in the second functional, once it is predicted to gain under 4 meV more in the first or 8 meV in the second (16 after its first step), and that gain is counted. One that runs out of steps may have up to 50 meV left. The size correction (after Kumagai and Oba) uses a static permittivity of 10.5 to 14.3 by axis. Of the structures in PBEsol, 12 began from random distortions, at charges of 0, −1 and −2. Where PBEsol left other forms near the best there, the lowest few were relaxed in r²SCAN too. That stage found no clearly lower state that is counted.", "Only the nearest neighbours are listed, so longer bonds may be left out.", "Every value leaves out spin–orbit coupling, which in r²SCAN hardly changes the host's gap.", "The host was relaxed with its symmetry kept. On a coarser k-mesh that both codes took, VASP's gap with the supercell's PAW files differs from our DFT code's in HSE06 by −0.042 eV (−1.1%), and in DD-RSH-CAM by −0.134 eV (−2.6%). The conduction-band bottom is set by our DFT code's gap, so depths below it from VASP's cells would change by as much against VASP's own.", "DD-RSH-CAM's share of exact exchange comes from the electronic permittivity in r²SCAN, and wasn't made self-consistent. Fitted to the screening in the random-phase approximation on r²SCAN's bands, its inverse range is 1.53 Å⁻¹.", "The search can still miss a lower structure. In 91 settled defects of a random sample, twelve further random starting structures at each charge that they held lowered the least energy at some Fermi level by over 0.1 eV in 11, in r²SCAN's first supercell. The median of those falls was 0.4 eV (17% of the gap), and the largest 1.9 eV. Counting unstable charges too, 27 of 424 states fell by over 0.1 eV. This record's values include no such further random structures.", "To scale any error here, 0.1 eV is 2.7% of this crystal's gap in HSE06. The tests and other runs of ours that the methods' notes cite mostly used earlier builds of the programs."], "on r²SCAN": ["At a charge of +1, HSE06's search found another spin lower, by up to 1.32 eV. That may not have been run or counted in r²SCAN, so its energy there may be too high, and a level wrong or missing.", "Aligned by the mean electrostatic potential, HSE06's valence-band top lies 0.94 eV below r²SCAN's, and its conduction-band bottom 0.34 eV above r²SCAN's, whose gap is 2.48 eV with the supercell's settings. Unless it is said below, a deep level stays put while those edges move, so its depth changes by that edge's shift.", "With r²SCAN, VASP also relaxed the states that are stable or nearly so in a larger supercell, of 234 atoms whose images lie 13.5 Å apart, and corrected them likewise. That changed their energies by −0.02 eV at 0, −0.02 eV at −1 and −0.02 eV at −2. The results include those changes, while the structures and the relaxation that follows a capture are the first cell's. Any other charge takes the change of the nearest one that was repeated. Counting from the valence-band top, the first cell alone gave (0/−1) at 1.90 eV; (−1/−2) at 2.78 eV.", "At a charge of −2, with two unpaired electrons and 84% of the atoms' spin on one Ni, it has 6 O at 1.98 Å, where Ge had 6 O at 1.88 to 1.91 Å. At a charge of −1, with one unpaired electron and 79% of the atoms' spin on one Ni, it has 6 O at 1.88 to 1.98 Å, where Ge had 6 O at 1.88 to 1.91 Å. At a charge of 0, it has 6 O at 1.87 Å, where Ge had 6 O at 1.88 to 1.91 Å.", "At a charge of −1 the defect can capture a hole from the valence-band top, which frees 1.90 eV. The atoms then move, by 0.9 amu^½ Å in mass-weighted distance, and give 0.72 eV to phonons, so the emission peaks at 1.18 eV. Of that relaxation, 0.32 eV is the correction for the cell's size, mostly for the ions' polarisation beyond it. The motion and its forces are only those within the cell. By the forces that set off that motion, the phonons' mean energy is 82 meV, and so the Huang–Rhys factor is 8.7. That makes the band 0.57 eV wide at half its height in the cold, and 0.60 eV at 300 K. The two states' parabolas cross 0.48 eV up, which is the classical barrier to capture without light. Any error in HSE06's gap passes into these energies. Stiff modes rule the phonons' mean energy, so the Huang–Rhys factor is a lower bound. This isn't the light of a transition within Ni's own d or f shells, which wasn't calculated. In our tests of an earlier version of this method in GaN, emission peaks were 0.15 to 0.9 eV too low, or 4 to 26% of its gap.", "Where Ni has a partly filled d or f shell, its levels are less sure, since r²SCAN misplaces such a shell.", "These numbers aren't settled, and are only for information. With the Fermi level at the valence-band top, the formation energy came out at 2.56 eV at a charge of +1.", "With the Fermi level at the valence-band top, the formation energy is 2.51 eV at a charge of +2. By these runs that charge is never stable, and in a larger cell the defect may not keep it.", "O₂ is taken as no richer than at 1000 K and 1 bar, and all else is at 0 K. With the Fermi level less than 0.68 eV below the conduction-band bottom its energy is below zero, so it would form until it had pushed the Fermi level back.", "HSE06 often makes so wide a gap too narrow, by a few tenths of an eV or, in the widest, by over 2 eV, so levels may lie further from one edge or both than is given, and one just inside the true gap may be missed. The edges' error also passes into the formation energies of charged states, and of those with a shallow or localised carrier.", "The chemical potentials rest on energies at 0 K in r²SCAN, by our DFT code, of the elements, the host and any competing phases, each relaxed within its symmetry and searched for lower magnetic states in small cells. Those phases were picked from lists of known and predicted crystals by earlier calculations and learned potentials' estimates, so one may have been missed. Unmeasured cells that seem to be only the host with a little of the guest weren't counted."], "on HSE06": ["Our DFT code then relaxed the perfect cell and nine of the defect's structures in HSE06, on the same lattice. The perfect cell's atoms moved by up to 0.01 Å, which gained 0.04 eV, and the defect's structures were given the same moves beforehand. The valence-band top and the gap of 3.78 eV are HSE06's by our DFT code for the crystal's own cell, whose atoms were relaxed likewise, but on a k-mesh and with its symmetry kept. That widened the gap by 0.02 eV.", "At each structure's end our DFT code searched for a lower electronic state, with the net spin free. The atoms were held in that search, so it can miss a state that is lower only once they have moved. At a charge of +1 the state that counts is that search's, with one unpaired electron, and lies 1.32 eV below the state with five unpaired electrons from which the search began, which is part of its gain on relaxing.", "At a charge of +2 the defect was also relaxed from the structure and spin that it has in DD-RSH-CAM, which gave no clearly lower state that it holds tightly. At a charge of +1 the defect was also relaxed from the structure and spin that it has in DD-RSH-CAM, which gave the state that counts, whose gain on relaxing is from there. At a charge of −1 the defect was also relaxed from the structure and spin that it has in DD-RSH-CAM, which gave no clearly lower state that it holds tightly.", "With r²SCAN, VASP also relaxed the states that are stable or nearly so in a larger supercell, of 234 atoms whose images lie 13.5 Å apart, and corrected them likewise. That changed their energies by −0.02 eV at 0, −0.02 eV at −1 and −0.02 eV at −2. HSE06 wasn't run in that cell, and its energies at those charges are given the same changes. Any other charge takes the change of the nearest one that was repeated.", "As the Fermi level rises through the gap, the defect's charge goes from 0 to −1, then −2. (0/−1) lies 1.19 eV above the valence-band top and 2.59 eV below the conduction-band bottom. (−1/−2) lies 2.19 eV above the valence-band top and 1.59 eV below the conduction-band bottom. No positive state was found to be stable in the gap (though the crossing (+1/0) lies only 0.20 eV inside the valence band).", "Counting from the valence-band top, the study from r²SCAN's energies, in HSE06's gap of 3.76 eV on r²SCAN's structure, has (0/−1) at 1.90 eV; (−1/−2) at 2.78 eV.", "At a charge of −2, with two unpaired electrons and 85% of the atoms' spin on one Ni, it has 6 O at 1.99 Å, where Ge had 6 O at 1.87 to 1.92 Å. At a charge of −1, with one unpaired electron and 81% of the atoms' spin on one Ni, it has 6 O at 1.88 to 1.99 Å, where Ge had 6 O at 1.87 to 1.92 Å. At a charge of 0, it has 6 O at 1.87 Å, where Ge had 6 O at 1.87 to 1.92 Å.", "At a charge of +2 it can rearrange, but the best such structure that was found misses being stable by 0.69 eV where it comes nearest: it has 6 O at 1.79 to 1.88 Å, where Ge had 6 O at 1.87 to 1.92 Å, and one O atom has moved 0.9 Å off its site, and two O have formed a bond of 1.40 Å.", "The defect's own relaxation in HSE06 gained 0.12 eV at +2, 1.35 eV at +1, 0.00 eV at 0, 0.01 eV at −1 and 0.04 eV at −2.", "At a charge of −2 the defect can capture a hole from the valence-band top, which frees 2.19 eV. The atoms then move, by 1.2 amu^½ Å in mass-weighted distance, and give 1.06 eV to phonons, so the emission peaks at 1.13 eV. Of that relaxation, 0.35 eV is the correction for the cell's size, mostly for the ions' polarisation beyond it. The motion and its forces are only those within the cell. By the forces that set off that motion, the phonons' mean energy is 77 meV, and so the Huang–Rhys factor is 14. That makes the band 0.67 eV wide at half its height in the cold, and 0.71 eV at 300 K. The two states' parabolas cross 0.30 eV up, which is the classical barrier to capture without light. Any error in HSE06's gap passes into these energies. Stiff modes rule the phonons' mean energy, so the Huang–Rhys factor is a lower bound. This isn't the light of a transition within Ni's own d or f shells, which wasn't calculated. This hybrid's light, as it's calculated here, wasn't checked against measurement.", "Where Ni has a partly filled d or f shell, its levels are less sure, since its starting structures and spins come from semilocal functionals, and a hybrid too can misplace such a shell.", "HSE06 often makes so wide a gap too narrow, by a few tenths of an eV or, in the widest, by over 2 eV, so levels may lie further from one edge or both than is given, and one just inside the true gap may be missed."], "on DD-RSH-CAM": ["Our DFT code then relaxed the perfect cell and eight of the defect's structures in DD-RSH-CAM, on the same lattice. The perfect cell's atoms moved by up to 0.01 Å, which gained 0.12 eV, and the defect's structures were given the same moves beforehand. The valence-band top and the gap of 5.19 eV are DD-RSH-CAM's by our DFT code for the crystal's own cell, whose atoms were relaxed likewise, but on a k-mesh and with its symmetry kept. That widened the gap by 0.04 eV. DD-RSH-CAM's share of exact exchange falls from 100% at short range to 25% at long range, which is the inverse of the crystal's electronic permittivity, and is half way between at 0.3 Å.", "At each structure's end our DFT code searched for a lower electronic state, with the net spin free. The atoms were held in that search, so it can miss a state that is lower only once they have moved. At a charge of +2 the state that counts is that search's, with opposed moments and no net spin, and lies 0.96 eV below the state with no net spin from which the search began, which is part of its gain on relaxing. At a charge of +1 the state that counts is that search's, with five unpaired electrons, and lies 0.16 eV below the state with three unpaired electrons from which the search began, which is part of its gain on relaxing. At a charge of 0 the state that counts is that search's, with opposed moments and no net spin, and lies 0.09 eV below the state with no net spin from which the search began, which is part of its gain on relaxing. At a charge of −1 the state that counts is that search's, with three unpaired electrons, and lies 0.57 eV below the state with one unpaired electron from which the search began, which is part of its gain on relaxing.", "At a charge of 0 the defect was also relaxed from the structure and spin that it has in HSE06, which gave no clearly lower state that it holds tightly. At a charge of −1 the defect was also relaxed from the structure and spin that it has in HSE06, which gave no clearly lower state that it holds tightly.", "With r²SCAN, VASP also relaxed the states that are stable or nearly so in a larger supercell, of 234 atoms whose images lie 13.5 Å apart, and corrected them likewise. That changed their energies by −0.02 eV at 0, −0.02 eV at −1 and −0.02 eV at −2. DD-RSH-CAM wasn't run in that cell, and its energies at those charges are given the same changes. Any other charge takes the change of the nearest one that was repeated.", "As the Fermi level rises through the gap, the defect's charge goes from +2 to +1, then −1, then −2. (+2/+1) lies 0.65 eV above the valence-band top and 4.55 eV below the conduction-band bottom. (+1/−1) lies 1.02 eV above the valence-band top and 4.17 eV below the conduction-band bottom. It takes more than one electron at once (negative U), and there the charge 0 lies 0.60 eV higher. (−1/−2) lies 2.83 eV above the valence-band top and 2.37 eV below the conduction-band bottom.", "Counting from the valence-band top, the study from r²SCAN's energies, in HSE06's gap of 3.8 eV, has (0/−1) at 1.90 eV; (−1/−2) at 2.78 eV. That puts (0/−1) 1.86 eV and (−1/−2) 0.97 eV below HSE06's conduction-band bottom.", "At a charge of −2, with two unpaired electrons and 90% of the atoms' spin on one Ni, it has 6 O at 2.01 Å, where Ge had 6 O at 1.87 to 1.92 Å. At a charge of −1, with three unpaired electrons and 81% of the atoms' spin on one Ni, it has 6 O at 1.95 Å, where Ge had 6 O at 1.87 to 1.92 Å. At a charge of +1, with five unpaired electrons and 48% of the atoms' spin on one Ni, it has 6 O at 1.92 to 1.95 Å, where Ge had 6 O at 1.87 to 1.92 Å. At a charge of +2, it has 6 O at 1.84 to 2.07 Å, where Ge had 6 O at 1.87 to 1.92 Å, and lies 0.3 Å off the site, and one O atom has moved 1.2 Å off its site, and two O have formed a bond of 1.30 Å.", "The defect's own relaxation in DD-RSH-CAM gained 1.21 eV at +2, 1.18 eV at +1, 0.10 eV at 0, 0.60 eV at −1 and 0.10 eV at −2.", "At a charge of −2 the defect can capture a hole from the valence-band top, which frees 2.83 eV. The atoms then move, by 0.8 amu^½ Å in mass-weighted distance, and give 0.90 eV to phonons, so the emission peaks at 1.93 eV. Of that relaxation, 0.39 eV is the correction for the cell's size, mostly for the ions' polarisation beyond it. The motion and its forces are only those within the cell. By the forces that set off that motion, the phonons' mean energy is 90 meV, and so the Huang–Rhys factor is 10.0. That makes the band 0.67 eV wide at half its height in the cold, and 0.69 eV at 300 K. The two states' parabolas cross 1.0 eV up, which is the classical barrier to capture without light. Any error in DD-RSH-CAM's gap passes into these energies. Stiff modes rule the phonons' mean energy, so the Huang–Rhys factor is a lower bound. This isn't the light of a transition within Ni's own d or f shells, which wasn't calculated. This hybrid's light, as it's calculated here, wasn't checked against measurement.", "Where Ni has a partly filled d or f shell, its levels are less sure, since its starting structures and spins come from semilocal functionals, and a hybrid too can misplace such a shell.", "In our tests on oxides of Zn, Cd or main-group metals, DD-RSH-CAM's gap was usually wider than the measured one, in nine of them by 0.7 eV on average. So this gap may be too wide, and levels may lie nearer one edge or both than is given.", "The search didn't go past a charge of +2, at which two O are bonded to each other. Such a state can often take a further hole, so a higher charge may be stable.", "The search can miss holes that are trapped on separate anions, and the hybrid was given a further start for them only where its notes say so, on one choice of atoms. So a state with several holes may lie lower than any here, by some tenths of an eV or more, which would move or add levels on the valence band's side.", "At a charge of +2, some of the holes are in a bond between the host's own O atoms. In DD-RSH-CAM the lowest such bond that we found in the perfect crystal, calculated likewise, has its own level (+2/0) 0.50 eV above the valence-band top. To move two of the defect's holes into one far away would cost 1.28 eV at +2 (by that bond's energy in the first supercell)."]}, "run_times": ["HSE06 single point, with a search for lower states, in our DFT code, 2 runs (96 atoms): 416 to 1,258 s each on 8 vCPUs (AMD EPYC).", "HSE06 relaxation, with a search for lower states, in our DFT code, 10 runs (96 atoms): 281 to 8,603 s each on 8 vCPUs (AMD EPYC, Intel Xeon).", "HSE06 band edges of the host in our DFT code (6 atoms): 5 s on 16 vCPUs (AMD EPYC).", "HSE06 relaxation of the host's own cell in our DFT code (6 atoms): 18 s on 8 vCPUs (AMD EPYC).", "HSE06 band edges of the host in our DFT code (6 atoms): 11 s on 8 vCPUs (AMD EPYC).", "DD-RSH-CAM single point, with a search for lower states, in our DFT code, 2 runs (96 atoms): 775 to 1,398 s each on 8 vCPUs (AMD EPYC, Intel Xeon).", "DD-RSH-CAM relaxation, with a search for lower states, in our DFT code, 9 runs (96 atoms): 439 to 18,887 s each on 8 vCPUs (AMD EPYC, Intel Xeon).", "DD-RSH-CAM band edges of the host in our DFT code (6 atoms): 8 s on 16 vCPUs (AMD EPYC).", "DD-RSH-CAM relaxation of the host's own cell in our DFT code (6 atoms): 23 s on 8 vCPUs (AMD EPYC).", "DD-RSH-CAM band edges of the host in our DFT code (6 atoms): 26 s on 8 vCPUs (AMD EPYC).", "HSE06 single point of a reference in our DFT code, 2 runs (1 to 2 atoms): 20 to 104 s each on 8 vCPUs (AMD EPYC).", "r²SCAN single point, with a search for lower states, in our DFT code, 4 runs (96 atoms): 80 to 431 s each on 8 vCPUs (AMD EPYC, Intel Xeon).", "r²SCAN single point of a reference in our DFT code, 2 runs (1 to 2 atoms): 4 to 5 s each on 8 vCPUs (AMD EPYC).", "G₀W₀ of the host in our DFT code (6 atoms): 15 s on 16 vCPUs (Intel Xeon).", "G₀W₀ of a doped supercell in our DFT code (96 atoms): 67 s on 16 vCPUs (AMD EPYC)."]}